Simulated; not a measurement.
{"formula": "Na6CdF12", "space_group": "R-3", "property": "electric field gradients and quadrupole couplings", "method": {"name": "r²SCAN", "program": "dft", "known_error": "In our tests on 74 crystals, none a known magnet or with a U, 83 quadrupole couplings lay typically 10% from the measured ones, but small ones can be far off, and in four salts with nearly degenerate d orbitals Fe's Mössbauer splittings were mostly 1.6 to 3 times too large."}, "notes": ["The gradients are for atoms at rest. Vzz is the tensor's principal value of largest size. A coupling is the size of eQVzz/h, for the isotope's tabulated quadrupole moment Q (Stone, IAEA, INDC(NDS)-0833, 2021). A site's number counts its element's sites in the structure's order.", "The gradients are those of the magnetic state, whose order, uneven filling of the orbitals or slight distortion can give a site a gradient or an asymmetry that the structure's symmetry forbids. Where it makes a site's atoms differ, the largest is given. An NQR line leaves out the hyperfine field of that order, which would split it.", "The remaining notes are on the crystal's structure and ground state.", "r²SCAN can give a metal moments that are too large, or that the real one lacks, and can choose the wrong order."], "caution": "Some of these results are doubtful; see the notes after them.", "values": {"sites": {"Na": {"Vzz_1e21_V_per_m2": 1.08, "asymmetry": 0.17, "Vzz_axis": "at 79° to its shortest bond (to F)", "isotope": "23Na", "quadrupole_coupling_size_MHz": 2.7, "highest_NQR_line_MHz": 1.36}, "Cd": {"Vzz_1e21_V_per_m2": 6.82, "asymmetry": 0.0}, "F1": {"Vzz_1e21_V_per_m2": 11.4, "asymmetry": 0.1}, "F2": {"Vzz_1e21_V_per_m2": 25.7, "asymmetry": 0.09}}}, "structure": {"cell": {"a": 10.039, "c": 9.133}, "sites": [["Na", "18f", 0.0569, 0.4706, 0.3193], ["Cd", "3a", 0, 0, 0], ["F", "18f", 0.0478, 0.2058, 0.8883], ["F", "18f", 0.0813, 0.2481, 0.3889]], "relaxed_in": "r²SCAN", "starting_structure": "a calculated one from the Alexandria database"}, "ground_state": {"method": "r²SCAN", "program": "dft", "energy_above_hull_meV_per_atom": 47, "magnetic_order": "ferromagnetic", "kind_of_order_is_decided_in_this_method": false}, "notes_on_the_results": {"notes": ["At Cd, F1 and F2, a coarser mesh of k-points may change the gradient by up to a quarter, or by 0.04 × 10²¹ V/m² where it is small.", "The remaining notes are on the crystal's structure and ground state.", "The magnetic order is undecided, since the lowest states are too close to rank with confidence.", "The ground state's Fermi level lies about 0.2 eV below a gap of about 0.3 eV, with 1 hole between them for every 19 atoms. The crystal's carriers and moments are those of holes in its anions' p bands. A functional without exact exchange spreads such holes too far, and so can a hybrid on the same symmetric structure. A real crystal would probably trap them, on single anions or in bonds between two, and not be a magnetic metal."]}, "run_times": {"this_property": ["r²SCAN single point with electric field gradients, 2 runs (19 atoms, spin-polarised): 42 s (325 k-points) and 2.0 min (800 k-points) on 16 vCPUs (Intel Xeon)."]}}